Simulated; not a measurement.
{"formula": "ScNb5Ru6", "space_group": "P2/m", "property": "Mössbauer parameters", "of": {"nucleus": "99Ru"}, "method": {"name": "r²SCAN", "program": "dft", "known_error": "In our tests its isomer shifts missed 11 measured ones by 0.06 mm/s on average, of a range of 1.9."}, "notes": ["The parameters are for atoms at rest. Velocities are for the γ ray of 89.4 keV. The coupling is eQVzz, for the excited level's tabulated quadrupole moment Q of +231 mb (Stone, IAEA, INDC(NDS)-0833, 2021). A site's number counts its element's sites in the structure's order.", "The isomer shift is against Ru metal, from the density at the nucleus by a straight line that is fitted to the measured shifts of 11 sites. Four of those are complex ions, which we calculated in salts of our own choice. We haven't compared this nucleus's calculated couplings with measured ones."], "values": {"sites": {"Ru1": {"isomer_shift_mm_per_s": -0.03, "quadrupole_coupling_mm_per_s": 0.36, "Vzz_1e21_V_per_m2": 4.61, "asymmetry": 0.1, "Vzz_axis": "at 39° to its shortest bond (to Nb)"}, "Ru2": {"isomer_shift_mm_per_s": 0.04, "quadrupole_coupling_mm_per_s": 0.09, "Vzz_1e21_V_per_m2": 1.21, "asymmetry": 0.53, "Vzz_axis": "at 78° to its shortest bond (to Nb)"}}, "mean_isomer_shift_mm_per_s": 0.02}, "structure": {"cell": {"a": 4.483, "b": 6.187, "c": 7.08, "beta": 105.15}, "sites": [["Sc", "1a", 0, 0, 0], ["Nb", "1b", 0, 0.5, 0], ["Nb", "2m", 0.3511, 0, 0.6605], ["Nb", "2n", 0.3486, 0.5, 0.6567], ["Ru", "2j", 0.5, 0.2537, 0], ["Ru", "4o", 0.1363, 0.251, 0.3201]], "relaxed_in": "r²SCAN", "starting_structure": "a calculated one from the Alexandria database"}, "ground_state": {"method": "r²SCAN", "program": "dft", "energy_above_hull_meV_per_atom": 51, "magnetic_order": "none"}, "notes_on_the_results": {"notes": ["At Ru2, a coarser mesh of k-points changes the quadrupole coupling by 0.02 mm/s.", "By Löwdin's projections, Ru1's d orbitals hold 7.36 electrons, and dxy + dx²−y² − (dxz + dyz)/2 − dz² is −0.01, with z along the axis of Vzz; Ru2's d orbitals hold 7.33 electrons, and dxy + dx²−y² − (dxz + dyz)/2 − dz² is +0.01, with z along the axis of Vzz. These counts move charge from anions to cations, so they compare only between sites with like neighbours, and to about 0.03 electron. A positive imbalance makes Vzz more positive, but uneven p orbitals, which aren't counted, often outweigh it."]}, "run_times": {"this_property": ["r²SCAN single point with electric field gradients, 2 runs (12 atoms): 15 s (480 k-points) and 29 s (980 k-points) on 16 vCPUs (AMD EPYC).", "r²SCAN single point (12 atoms, 480 k-points): 23 s on 16 vCPUs (AMD EPYC).", "Together these used 18 vCPU-minutes."]}}